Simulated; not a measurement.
{"formula": "AgAuSe4", "space_group": "P2/c", "property": "lattice thermal conductivity", "of": {"temperature_K": 600}, "method": {"name": "the phonons' Boltzmann equation with three-phonon, four-phonon and isotope scattering, and wave-like tunnelling between branches, on forces from r²SCAN", "program": "The DFT code, phono3py 4.13 and FourPhonon 1.3, with our own scripts for the force constants", "known_error": "In our test of r²SCAN near 300 K on 7 crystals with such strongly damped phonons, it was typically a factor of 1.4 from the measured value, and mostly too low."}, "notes": ["Ag and Au are ordered here on sites with like surroundings, over which a real sample may mix them at random. The conductivity is the ordered model's. Scattering by disorder is left out, so the disordered alloy's may be several times lower, above all where it mixes unlike masses.", "The conductivity is a mean over directions, for the perfect lattice as it is at 0 K, whether or not that survives to this temperature.", "The force constants were fitted to the forces in 118 randomly displaced supercells, without the long-range forces of Born charges, for which the crystal's gap in r²SCAN is too narrow.", "The strongest bonds set the cubic forces' share, which says little of a loosely held atom.", "The carriers' medians are weighted by the heat that each mode carries, and that of the free path needn't be the product of the other two. These medians follow whichever modes still carry the heat, so more scattering can raise them.", "The carriers' speed along a direction is only its part that way, and the figures that name no direction are of the mean.", "Branches are counted from the lowest at each wavevector.", "The phonons' mesh has 735 wavevectors, and a listed mode's share of the heat is that of all its equivalent wavevectors together. The modes nearest Γ also stand for the longer waves that the mesh misses, so their shares, and those of the lowest frequencies, depend on the mesh. The four-phonon rates are sampled at random, so the lifetime and share of a mode that is scattered mostly that way can be far off.", "Tunnelling between branches is in the conductivity, and is left out of the shares of the heat and of the medians.", "An element's sites are numbered in the order in which the structure lists them.", "Wavevectors q are in the reciprocal axes of the conventional cell.", "The values leave out spin–orbit coupling.", "The remaining notes are on the crystal's structure and ground state.", "r²SCAN puts Cu's and Ag's filled d levels too high, so such a compound's gap is typically 0.6 to 1.1 eV too narrow, and can close."], "caution": "Some of these results are doubtful; see the notes after them.", "structure": {"cell": {"a": 8.391, "b": 4.38, "c": 9.257, "beta": 122.29}, "sites": [["Ag", "2e", 0, 0.0057, 0.25], ["Au", "2b", 0.5, 0.5, 0], ["Se", "4g", 0.2126, 0.4435, 0.2058], ["Se", "4g", 0.3013, 0.1362, 0.0477]], "relaxed_in": "r²SCAN", "starting_structure": "a calculated one from the Open Quantum Materials Database"}, "values": {"conductivity_W_per_m_K": 0.71, "conductivity_by_axis_W_per_m_K": {"a": 0.76, "b": 0.39, "c": 1.0}, "principal_conductivities_W_per_m_K": [0.39, 0.72, 1.0], "isotopically_pure_conductivity_W_per_m_K": 0.71, "conductivity_in_100_nm_grains_W_per_m_K": 0.58, "conductivity_by_axis_within_one_100_nm_grain_W_per_m_K": {"a": 0.62, "b": 0.32, "c": 0.81}, "frequency_below_which_heat_is_carried_in_100_nm_grains_cm-1": {"50%": 27, "90%": 74}, "percent_of_heat_by_the_lowest_three_branches_in_100_nm_grains": 81, "lattice_thermal_diffusivity_mm2_per_s": 0.41, "isochoric_heat_capacity_MJ_per_m3_K": 1.71, "heat_carriers": {"median_free_path_nm": 18, "median_speed_km_per_s": 1.5, "median_lifetime_ps": 10, "percent_of_heat_capacity_that_carries_half_the_heat": 0.58}, "heat_carriers_along_the_best_direction": {"median_speed_km_per_s": 1.3, "median_lifetime_ps": 9.9, "percent_of_heat_capacity_that_carries_half_the_heat": 0.35}, "heat_carriers_along_the_worst_direction": {"median_speed_km_per_s": 1.0, "median_lifetime_ps": 11, "percent_of_heat_capacity_that_carries_half_the_heat": 0.24}, "frequency_below_which_heat_is_carried_cm-1": {"50%": 24, "90%": 62}, "percent_of_heat_by_frequency_cm-1": {"0 to 10": 4, "10 to 20": 29, "20 to 30": 33, "30 to 40": 17, "40 to 50": 5, "50 to 60": 2, "60 to 70": 2, "70 to 80": 2, "80 to 90": 1, "90 to 100": 1, "over 100": 5}, "percent_of_heat_by_branch": {"1": 32, "2": 28, "3": 26, "4": 2, "5": 1, "6": 1, "7 to 36": 12}, "modes_that_carry_the_most_heat": [{"branch": 2, "at": "q = (0, 0, 1/7)", "equivalent_wavevectors": 2, "frequency_cm-1": 12, "speed_km_per_s": 1.9, "lifetime_ps": 66, "percent_of_heat": 3.2}, {"branch": 3, "at": "q = (0, 1/15, 1/7)", "equivalent_wavevectors": 4, "frequency_cm-1": 23, "speed_km_per_s": 2.9, "lifetime_ps": 16, "percent_of_heat": 2.9}, {"branch": 1, "at": "q = (1/7, 0, −1/7)", "equivalent_wavevectors": 2, "frequency_cm-1": 11, "speed_km_per_s": 1.7, "lifetime_ps": 65, "percent_of_heat": 2.5}, {"branch": 3, "at": "q = (1/7, 0, −1/7)", "equivalent_wavevectors": 2, "frequency_cm-1": 20, "speed_km_per_s": 3.1, "lifetime_ps": 19, "percent_of_heat": 2.5}, {"branch": 3, "at": "q = (0, 1/15, 0)", "equivalent_wavevectors": 2, "frequency_cm-1": 12, "speed_km_per_s": 2.3, "lifetime_ps": 43, "percent_of_heat": 2.5}, {"branch": 3, "at": "q = (1/7, 0, 0)", "equivalent_wavevectors": 2, "frequency_cm-1": 22, "speed_km_per_s": 3.1, "lifetime_ps": 17, "percent_of_heat": 2.3}, {"branch": 3, "at": "q = (0, 0, 1/7)", "equivalent_wavevectors": 2, "frequency_cm-1": 21, "speed_km_per_s": 3.2, "lifetime_ps": 16, "percent_of_heat": 2.2}, {"branch": 1, "at": "q = (0, 0, 1/7)", "equivalent_wavevectors": 2, "frequency_cm-1": 9, "speed_km_per_s": 1.6, "lifetime_ps": 69, "percent_of_heat": 2.1}], "heat_capacity_weighted_anharmonic_linewidth_percent_of_frequency": 7.6, "that_linewidth_without_four_phonon_scattering_percent": 4.7, "cubic_forces_at_classical_thermal_displacements_percent_of_harmonic": 28, "four_phonon_percent_of_heat_carrying_phonons_scattering": 24, "tunnelling_percent_of_conductivity": 19}, "ground_state": {"method": "r²SCAN", "program": "dft", "energy_above_hull_meV_per_atom": 5, "magnetic_order": "none"}, "notes_on_the_results": {"notes": ["The direction of the lowest principal value lies along b.", "The conductivity would be 30% higher without four-phonon scattering, and unchanged in the relaxation-time approximation.", "Our own correction for the longest sound waves, which phono3py's mesh samples poorly, gives 12% of the conductivity.", "The grains' walls are taken to scatter every phonon. The conductivity in grains includes 0.14 W/(m K) of tunnelling, which was calculated again with the walls' scattering added to the modes' widths. The values by axis within one grain include tunnelling.", "Tunnelling isn't calculated again for the mean values without four-phonon scattering and with one isotope of each element, but is held at 0.14 W/(m K).", "By the fitted force constants, the lowest optical mode at Γ is 45 cm⁻¹, moving the atoms mostly along b, with 89% of its kinetic energy on Ag and 11% on Se; and the lowest mode of the waves that double the cell, at q = (1/2, 0, 0), is 30 cm⁻¹, moving the atoms mostly along b, with 51% of its kinetic energy on Se (28% on Se2 and 23% on Se1) and 43% on Au. Under 40 cm⁻¹ the fit can be off by tens of cm⁻¹, and can hide a weak instability. A mode can be low because its atoms are heavy, so these shares needn't show which atom is held most loosely.", "At 600 K its phonons are strongly damped. Heat then also shifts their frequencies, which is left out, and can change the value by a third or more.", "A separate calculation of its harmonic spectrum, by frozen waves, found no imaginary mode at its own wavevectors.", "The remaining notes are on the crystal's structure and ground state.", "The crystal lies 5 meV per atom above another structure of this formula, one built by analogy with a form of CuAuSe₄, in space group P2_1/m."]}, "run_times": {"this_property": ["Drawing of randomly displaced supercells: 2 s on 4 vCPUs (AMD EPYC).", "r²SCAN single point, 122 runs: from 11 s (36 atoms, 18 k-points) to 2.5 min (60 atoms, 32 k-points) on 16 vCPUs, summing to 92 min.", "phono3py and FourPhonon, phonon Boltzmann transport with three-phonon scattering and randomly sampled four-phonon processes, after a fit of force constants to given forces (12 atoms, 735 three-phonon q-points): 3.6 min on 16 vCPUs (Intel Xeon).", "Together these used 25 vCPU-hours."]}}